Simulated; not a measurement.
{"material": "amorphous SiO₂/largely crystalline HfO₂ with an oxide layer of 50% Ba and 50% Mg, at 10.9×10¹⁴ cations/cm²", "family": "thinner and thicker dipole layers between amorphous silica and largely crystalline hafnia", "design": {"dopant": "Ba", "codopant": "Mg", "share": 50, "cations": 12}, "added_cations_1e14_per_cm2": {"Ba": 5.44, "Mg": 5.44}, "method": "Learned potentials made this structure. NEP89 quenched the two films, and PET-MAD relaxed them, and then, with every mass set to 25 u, melted the middle of the stack at 5000 K, held it at 3200 K for 4.5 ps, cooled it to 1400 K in 9 ps and then to 100 K, and relaxed it. r²SCAN at 500 eV (PAW, Γ point, dipole correction) then relaxed it for up to 12 steps, towards 0.12 eV/Å. Atoms tagged 0 stayed where the potentials put them, and those tagged 2 moved as one body. The undoped stacks' and crystalline oxides' values were calculated beforehand in the DFT code, with the same PAW files. A threshold shift is the vacuum step of a blank, which is the same stack with a layer of HfO₂, less this stack's. The blank's layer has as many cations as this one. What HSE06 adds to the blank is taken from a blank with eight. No cell was tested for whether bonds still join the silica to the hafnia.", "check_against_measurements": "At this dose the method failed its check. With La, Al and Y, mean shifts from the blank were 0.37 V off, where predicting no shift gives 0.29, though the three came out in the measured order. From the stack with no layer, which wasn't the check's zero, they were 0.20 V off. The measured values were interpolated or scaled from other doses, and the other elements and quantities are unchecked at this one. No measured shift was compared for Ba. Measured with Mg alone, in other stacks: −0.2 V (Ritzenthaler et al., ICICDT 2015) and −0.5 V (Sato et al., VLSI Symposium 2008), both at unknown doses.", "limits": "There is no silicon channel, gate metal or fixed charge, and the layer was put at the interface by hand. The potentials have no explicit long-range electrostatics. PET-MAD's energies favour large dipoles more than r²SCAN's do, so it probably exaggerates differences between layers. The slab's free faces can set its gap. The melt's height is fixed by an assumed volume for each oxide, which the added thickness mostly repeats.", "note": "This is one small glass. Its step scatters from glass to glass by 0.6 to 1.2 V, depending on the layer, so only the mean of many is a prediction. A state's shares are as the DFT code divides it among the atoms, and another division would give other shares.", "zero_of_the_shifts": "The blank only adds HfO₂ to HfO₂, which should shift nothing, yet its vacuum step lies 0.41 ± 0.05 V from that of the stack with no layer, for an unknown cause. So the zero of these shifts is unsure by about that much, and those from the blank were mostly more negative than the measured ones.", "threshold_shift_of_all_cells_V": {"mean": -1.386, "standard_error": 0.094, "cells": 127, "mean_from_the_stack_with_no_layer": -0.976}, "r2SCAN": {"vacuum_step_hafnia_less_silica_eV": 0.182, "slab_gap_eV": 3.16, "highest_filled_state_shares": {"O": 0.92, "Si": 0.0, "Hf": 0.02, "Mg": 0.02, "Ba": 0.05}, "lowest_empty_state_shares": {"O": 0.66, "Si": 0.23, "Hf": 0.0, "Mg": 0.05, "Ba": 0.06}, "threshold_shift_V": -2.504, "largest_force_left_eV_per_angstrom": 0.096, "dopants": {"Ba": {"effective_coordination_number": 5.51, "oxygen_bond_angstrom": 2.713, "share_of_its_oxygens_on_Si": 0.46, "share_of_its_oxygens_on_Hf": 0.5}, "Mg": {"effective_coordination_number": 3.79, "oxygen_bond_angstrom": 1.986, "share_of_its_oxygens_on_Si": 0.32, "share_of_its_oxygens_on_Hf": 0.58}}, "Si_O_Si_bridges": 43, "oxygens_on_one_Si": 10, "O_O_bonds": 0}, "structure_from_the_learned_potentials": {"cell_angstrom": [10.5, 10.5, 30.0], "elements": "O O O O O Si Si O Si Si Si Si O O O O O O Si O O O Si O Si Si O Si Si O O O O O O Si O O O O Si O O O O Si Si Si O O O Si Si Si O O O O O O O Si O O O Si O O Si Si O O Hf Hf O Hf Hf O Hf O O O O O Hf O O O O Hf O O Hf Hf Hf Hf Hf O Hf O O Hf Hf O O O O O O O O Hf O O Hf O Hf O O O O O Hf O O Hf O O O O O Hf O O O O Hf O Hf O O O Hf O Mg Ba O Ba Ba Ba O O O Mg O Mg Ba Mg O Mg Mg O O O Ba O O O", "tags": "111000101010110100111100010011000101110011101011010100111101110001110000212121122211121111122121111122212111222222222221211111122122211121121222111111111111111111111111", "positions_angstrom": [[3.579, 0.516, 10.466], [10.354, 8.327, 8.886], [10.247, 8.905, 13.063], [3.056, 2.138, 5.258], [9.836, 2.84, 7.551], [6.588, 8.017, 8.508], [7.282, 8.891, 11.051], [6.633, 6.939, 7.304], [2.193, 0.005, 9.73], [5.746, 5.693, 6.816], [4.349, 5.555, 12.236], [9.728, 3.36, 5.996], [8.682, 9.633, 10.553], [8.719, 2.89, 12.222], [7.892, 8.933, 8.353], [0.944, 3.456, 12.281], [4.562, 0.267, 6.425], [6.863, 2.815, 7.491], [4.509, 9.89, 11.182], [3.843, 5.947, 10.748], [5.609, 1.887, 12.278], [6.755, 7.604, 10.094], [1.737, 2.535, 6.092], [1.404, 1.349, 7.168], [3.181, 6.99, 6.671], [0.219, 6.846, 9.58], [0.522, 5.616, 8.5], [4.098, 9.515, 7.292], [0.722, 10.042, 12.483], [2.88, 1.986, 13.432], [2.936, 9.624, 8.444], [5.341, 8.984, 8.181], [10.031, 4.957, 6.122], [1.398, 9.745, 10.988], [1.696, 6.51, 6.27], [10.149, 2.544, 12.859], [3.961, 8.451, 10.644], [1.944, 10.067, 13.567], [3.284, 7.019, 8.306], [5.412, 4.876, 8.177], [2.543, 3.256, 12.489], [1.009, 1.147, 9.474], [5.495, 4.432, 11.902], [1.871, 3.975, 6.86], [3.108, 4.741, 13.037], [6.883, 3.196, 5.896], [3.22, 7.189, 9.924], [9.855, 4.368, 15.328], [3.531, 8.483, 6.169], [3.976, 1.286, 19.245], [0.426, 2.668, 5.136], [3.312, 0.417, 13.783], [5.512, 3.273, 8.291], [0.095, 1.511, 8.123], [9.747, 6.389, 10.75], [6.098, 10.01, 10.874], [1.657, 7.136, 10.335], [7.306, 8.384, 12.575], [6.562, 4.777, 5.767], [3.415, 3.08, 11.142], [0.018, 1.003, 12.525], [9.218, 9.501, 8.968], [9.449, 0.382, 8.026], [4.343, 6.039, 6.091], [8.344, 2.953, 5.288], [5.046, 2.944, 11.279], [5.658, 2.812, 9.801], [4.367, 9.992, 12.82], [0.892, 5.282, 6.962], [4.426, 1.811, 6.049], [4.299, 2.592, 7.472], [5.72, 2.302, 5.201], [7.435, 1.767, 24.434], [0.434, 2.93, 20.696], [2.182, 0.624, 24.853], [0.443, 8.195, 20.789], [3.934, 1.774, 24.434], [2.195, 0.179, 17.403], [9.2, 0.253, 19.307], [2.179, 5.877, 24.861], [0.431, 3.027, 22.855], [9.182, 8.317, 24.803], [9.465, 3.724, 16.749], [2.647, 7.978, 16.672], [3.953, 2.772, 20.708], [5.686, 0.624, 24.857], [7.128, 6.357, 19.872], [6.104, 5.52, 17.156], [0.435, 1.521, 19.05], [7.443, 2.738, 20.738], [7.518, 3.929, 19.062], [0.429, 5.553, 23.047], [3.929, 7.027, 24.431], [2.15, 0.264, 19.42], [9.182, 9.685, 23.325], [5.719, 5.124, 19.085], [7.612, 8.047, 20.703], [5.69, 4.136, 21.112], [9.099, 5.303, 19.23], [7.516, 9.195, 19.104], [9.179, 5.875, 24.864], [0.431, 1.77, 24.434], [5.683, 9.688, 23.328], [5.688, 9.125, 21.067], [5.681, 5.88, 24.861], [2.203, 9.484, 21.188], [9.224, 1.695, 20.859], [2.247, 4.165, 21.281], [7.434, 0.302, 23.036], [5.681, 3.066, 24.808], [9.182, 3.062, 24.817], [2.181, 9.691, 23.325], [2.178, 8.318, 24.797], [0.431, 8.279, 22.844], [7.432, 7.024, 24.433], [0.431, 0.306, 23.039], [9.181, 4.434, 23.342], [7.441, 3.025, 22.855], [5.678, 8.32, 24.803], [4.392, 6.518, 19.693], [3.932, 8.279, 22.845], [3.894, 4.019, 19.043], [3.877, 9.545, 16.811], [1.98, 7.027, 20.411], [0.506, 4.421, 19.255], [5.68, 0.137, 19.487], [8.024, 8.141, 15.546], [7.436, 8.274, 22.847], [3.931, 5.552, 23.048], [2.135, 1.72, 20.891], [3.935, 0.305, 23.041], [5.682, 4.44, 23.339], [2.183, 3.065, 24.809], [9.146, 4.197, 21.203], [9.457, 6.93, 20.499], [5.728, 10.403, 17.456], [0.43, 7.026, 24.431], [5.699, 1.577, 21.028], [3.777, 8.078, 20.662], [9.18, 0.619, 24.855], [9.161, 9.454, 21.181], [7.434, 5.551, 23.047], [2.179, 4.438, 23.338], [3.933, 3.027, 22.852], [7.391, 1.484, 12.729], [3.948, 6.131, 15.861], [0.409, 9.404, 19.21], [1.318, 2.487, 16.837], [7.479, 2.009, 16.476], [0.822, 6.493, 12.998], [3.848, 9.282, 19.068], [8.636, 5.236, 14.664], [9.158, 6.46, 17.679], [7.801, 6.302, 16.268], [10.114, 2.9, 14.447], [8.506, 9.241, 14.017], [0.182, 8.429, 16.773], [5.692, 8.439, 13.875], [3.854, 0.416, 15.251], [7.327, 9.296, 16.995], [2.437, 5.284, 19.729], [0.772, 5.142, 15.202], [7.69, 0.451, 14.252], [4.905, 6.688, 13.189], [7.842, 5.5, 12.174], [7.372, 1.296, 19.183], [8.973, 0.054, 17.316], [5.103, 8.373, 15.669]]}, "structure_after_r2SCAN": {"cell_angstrom": [10.5, 10.5, 30.0], "elements": "O O O O O Si Si O Si Si Si Si O O O O O O Si O O O Si O Si Si O Si Si O O O O O O Si O O O O Si O O O O Si Si Si O O O Si Si Si O O O O O O O Si O O O Si O O Si Si O O Hf Hf O Hf Hf O Hf O O O O O Hf O O O O Hf O O Hf Hf Hf Hf Hf O Hf O O Hf Hf O O O O O O O O Hf O O Hf O Hf O O O O O Hf O O Hf O O O O O Hf O O O O Hf O Hf O O O Hf O Mg Ba O Ba Ba Ba O O O Mg O Mg Ba Mg O Mg Mg O O O Ba O O O", "tags": "111000101010110100111100010011000101110011101011010100111101110001110000212121122211121111122121111122212111222222222221211111122122211121121222111111111111111111111111", "positions_angstrom": [[3.658, 0.526, 10.388], [10.382, 8.308, 8.845], [10.446, 8.857, 12.998], [3.056, 2.138, 5.258], [9.836, 2.84, 7.551], [6.588, 8.017, 8.508], [7.337, 8.858, 10.99], [6.633, 6.939, 7.304], [2.239, 0.033, 9.704], [5.746, 5.693, 6.816], [4.47, 5.54, 12.151], [9.728, 3.36, 5.996], [8.742, 9.61, 10.524], [8.84, 2.894, 12.252], [7.892, 8.933, 8.353], [1.053, 3.43, 12.258], [4.562, 0.267, 6.425], [6.863, 2.815, 7.491], [4.575, 9.876, 11.091], [3.922, 5.927, 10.681], [5.721, 1.855, 12.238], [6.78, 7.563, 10.063], [1.737, 2.535, 6.092], [1.404, 1.349, 7.168], [3.181, 6.99, 6.671], [0.242, 6.846, 9.595], [0.522, 5.616, 8.5], [4.098, 9.515, 7.292], [0.852, 10.039, 12.425], [3.062, 2.039, 13.444], [2.936, 9.624, 8.444], [5.341, 8.984, 8.181], [10.031, 4.957, 6.122], [1.5, 9.731, 10.932], [1.696, 6.51, 6.27], [10.278, 2.487, 12.831], [3.997, 8.437, 10.598], [2.06, 10.19, 13.501], [3.284, 7.019, 8.306], [5.412, 4.876, 8.177], [2.65, 3.266, 12.472], [1.033, 1.166, 9.462], [5.6, 4.404, 11.827], [1.871, 3.975, 6.86], [3.234, 4.752, 12.977], [6.883, 3.196, 5.896], [3.24, 7.173, 9.922], [10.243, 4.172, 15.298], [3.531, 8.483, 6.169], [4.218, 0.845, 18.925], [0.426, 2.668, 5.136], [3.481, 0.441, 13.692], [5.512, 3.273, 8.291], [0.095, 1.511, 8.123], [9.759, 6.412, 10.751], [6.161, 9.975, 10.767], [1.687, 7.104, 10.346], [7.399, 8.326, 12.486], [6.562, 4.777, 5.767], [3.503, 3.053, 11.116], [0.086, 0.965, 12.369], [9.243, 9.479, 8.945], [9.449, 0.382, 8.026], [4.343, 6.039, 6.091], [8.344, 2.953, 5.288], [5.132, 2.913, 11.258], [5.711, 2.761, 9.769], [4.452, 9.974, 12.712], [0.892, 5.282, 6.962], [4.426, 1.811, 6.049], [4.299, 2.592, 7.472], [5.72, 2.302, 5.201], [7.732, 1.314, 24.027], [0.716, 2.522, 20.323], [2.479, 0.17, 24.446], [0.716, 7.717, 20.388], [4.231, 1.32, 24.027], [2.4, -0.158, 17.091], [9.478, -0.16, 18.98], [2.476, 5.424, 24.454], [0.728, 2.574, 22.448], [9.479, 7.864, 24.396], [9.729, 3.62, 16.717], [2.902, 7.937, 15.71], [4.23, 2.355, 20.326], [5.983, 0.17, 24.45], [7.401, 5.936, 19.439], [6.451, 5.119, 16.748], [0.703, 1.132, 18.712], [7.748, 2.343, 20.358], [7.789, 3.49, 18.647], [0.726, 5.099, 22.64], [4.226, 6.574, 24.024], [2.386, -0.147, 19.117], [9.479, 9.231, 22.918], [6.02, 4.704, 18.682], [7.911, 7.604, 20.289], [5.961, 3.733, 20.682], [9.435, 4.837, 18.71], [7.738, 8.796, 18.723], [9.476, 5.422, 24.457], [0.728, 1.317, 24.027], [5.98, 9.235, 22.921], [5.952, 8.674, 20.664], [5.978, 5.426, 24.454], [2.509, 9.026, 20.783], [9.516, 1.267, 20.524], [2.568, 3.739, 20.871], [7.731, -0.151, 22.629], [5.978, 2.612, 24.401], [9.48, 2.608, 24.41], [2.478, 9.238, 22.918], [2.475, 7.865, 24.39], [0.728, 7.825, 22.437], [7.729, 6.571, 24.026], [0.728, -0.148, 22.632], [9.478, 3.981, 22.935], [7.738, 2.572, 22.448], [5.975, 7.866, 24.396], [4.64, 6.122, 19.135], [4.229, 7.826, 22.438], [4.167, 3.573, 18.588], [4.12, 9.346, 16.506], [2.279, 6.597, 19.985], [0.871, 4.01, 18.857], [5.978, -0.25, 19.16], [8.337, 7.881, 15.22], [7.733, 7.821, 22.44], [4.228, 5.098, 22.641], [2.401, 1.293, 20.56], [4.232, -0.148, 22.634], [5.979, 3.986, 22.932], [2.48, 2.611, 24.402], [9.442, 3.777, 20.75], [9.743, 6.478, 20.073], [5.977, 10.251, 17.146], [0.727, 6.573, 24.024], [5.98, 1.174, 20.666], [4.069, 7.644, 20.234], [9.477, 0.165, 24.448], [9.448, 9.005, 20.774], [7.731, 5.098, 22.64], [2.476, 3.984, 22.93], [4.23, 2.574, 22.445], [7.522, 1.45, 12.638], [4.204, 5.878, 15.73], [0.686, 8.992, 18.843], [1.843, 2.304, 16.714], [7.751, 1.746, 16.322], [0.978, 6.445, 13.174], [4.088, 8.843, 18.62], [9.187, 5.122, 14.488], [9.497, 6.234, 17.362], [8.102, 6.093, 16.012], [10.354, 2.682, 14.444], [8.688, 9.16, 13.843], [0.419, 8.287, 16.393], [5.871, 8.346, 13.818], [4.151, 0.37, 15.101], [7.433, 8.967, 16.632], [2.742, 4.856, 19.327], [1.232, 4.801, 15.22], [7.8, 0.312, 14.072], [5.068, 6.654, 13.092], [7.967, 5.497, 12.221], [7.673, 0.886, 18.88], [9.216, -0.289, 16.99], [5.607, 8.126, 15.684]]}, "run_times": ["melt and quench of 2 cells with the learned potential PET-MAD, 64 runs (168 atoms): 2,081 to 5,093 s each on 4 vCPUs (AMD EPYC, Intel Xeon).", "r²SCAN relaxation, 127 runs (168 atoms): 87 to 958 s each on 16 vCPUs (AMD EPYC, Intel Xeon).", "HSE06 single point, 4 runs (168 atoms): 447 to 773 s each on 16 vCPUs (AMD EPYC, Intel Xeon)."]}